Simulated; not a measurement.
{"formula": "BiIrBr6", "space_group": "C2", "property": "Bader charges", "method": {"name": "r²SCAN+rVV10, with Bader's analysis of the density", "program": "our DFT code", "known_error": "In our tests on over 100 crystals, our DFT code's and VASP's mean charges of an element differed by 0.01 e in the median, and by about 0.3 e at most, in perchlorates, where our DFT code's match a calculation with all the electrons."}, "notes": ["A Bader charge is not an oxidation state: in a salt it's usually smaller, and in an alloy it also counts how the atoms share the space.", "Our own script averages the atoms' charges, and gives any maximum of the density on a bond between two like atoms of a non-metal or metalloid to those atoms.", "The values leave out spin–orbit coupling.", "The remaining notes are on the crystal's structure and ground state.", "Without spin–orbit coupling, the gap in r²SCAN+rVV10 of a compound of Pb, Bi or Po can be far wider than the real one, as it is in PbTe and Bi₂Te₃.", "With spin–orbit coupling a gap in r²SCAN+rVV10 is usually too narrow, so it needn't be nearer the real one than the gap without."], "structure": {"cell": {"a": 6.816, "b": 11.82, "c": 6.546, "beta": 109.99}, "sites": [["Bi", "2a", 0, 0, 0], ["Ir", "2a", 0, 0.3323, 0], ["Br", "4c", 0.2204, 0.3286, 0.7634], ["Br", "4c", 0.2301, 0.1874, 0.2487], ["Br", "4c", 0.2221, 0.4811, 0.2448]], "relaxed_in": "r²SCAN+rVV10", "starting_structure": "a calculated one from the Open Quantum Materials Database"}, "values": {"mean_charges_e": {"Bi": 1.5, "Ir": 0.69, "Br": -0.37}, "mean_basin_volumes_Å3": {"Bi": 22.2, "Ir": 16.5, "Br": 34.7}}, "ground_state": {"method": "r²SCAN+rVV10", "program": "our DFT code", "energy_above_hull_meV_per_atom": 34, "magnetic_order": "none"}, "run_times": {"this_property": ["Our DFT code, r²SCAN+rVV10 single point with Bader charges (8 atoms, 180 k-points): 42 s on 4 vCPUs (Intel Xeon)."]}}